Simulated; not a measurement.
{"material": "amorphous Ge₄₄Sb₂₀As₆Te₃₀", "nominal_atomic_percent": {"As": 6.0, "Ge": 44.0, "Sb": 20.0, "Te": 30.0}, "how_its_cells_were_made": "A learned potential (a NEP) cooled 6 melts of about 100 atoms (starting temperature 1200 K) at 0.7 K/ps, under 0.3 GPa, and another, PET-MAD, annealed them. VASP, in r²SCAN+rVV10 without spin, then relaxed each glass's atoms and volume at 0 K. The melts were cooled under a load, which was chosen to bring six trial glasses near their measured densities. So fast a quench leaves more disorder than a real glass has, and the composition may really crystallise or unmix.", "cells": 6, "density": {"method": "The volume that VASP's r²SCAN+rVV10 gave after the learned potential's quench.", "known_error": "It was about 4% under the measured density in 32 chalcogenide glasses and films.", "g_per_cm3": 5.62}, "thermal_conductivity": {"method": "Calculated by the harmonic theory of Allen and Feldman, in r²SCAN+rVV10 without spin, by our plane-wave PAW DFT code. That relaxed each cell's atoms again at its volume, to 0.003 eV/Å, and found its force constants by perturbation theory, at 300 eV and Γ. They were interpolated to 4×4×4 wavevectors. The long-ranged forces of the Born charges are left out in every cell, where the filled and empty levels at that k-point, which may be a defect's, lie within 0.5 eV, and the levels there are smeared by 0.05 eV. A mode's diffusivity sums its couplings to the others by the heat flux, and we gave that sum's delta function a Gaussian's standard deviation of 0.36 to 0.38 meV, which is four spacings of the lower half of the modes. The modes have Bose–Einstein statistics, and the structure is frozen at every temperature. Anharmonicity, the long free paths of sound waves, any electrons' heat and a film's interfaces are left out.", "known_error": "It usually reads low, and it failed its check on changes. For about 35 chalcogenide glasses and films at room temperature, it gave a median of about 0.75 of the measured value, and 0.6 to 1.15 for eight in ten. Most bulk selenides read about 0.7, as did Ge₂Sb₂Te₅, the best-measured film, while one laboratory's films and two Te-rich glasses mostly read high. It followed the changes among bulk Ge–Ga–Se glasses, but among like tellurides it did worse than assuming none. Other temperatures are unchecked, and many such glasses soften or crystallise below 600 K.", "numerical_tests": "In tests on about ten chalcogenide cells, another k-point moved the value at 300 K by up to 4%, and the recommended 500 eV by about 1% at most. Leaving out the Born charges' forces lowered it by 2 to 6%. VASP's force constants, with our own sum, gave 7% more in one cell. Twice the atoms moved GeSe₂'s by −1 ± 3%.", "at_300_k_w_per_m_k": 0.173, "its_standard_error_over_the_cells": 0.003, "by_cell_at_300_k_w_per_m_k": {"1": 0.181, "2": 0.178, "3": 0.166, "4": 0.165, "5": 0.181, "6": 0.166}, "thermal_diffusivity_at_300_k_mm2_per_s": 0.127, "by_temperature_w_per_m_k": {"100 K": 0.159, "150 K": 0.167, "200 K": 0.17, "250 K": 0.172, "300 K": 0.173, "400 K": 0.174, "500 K": 0.174, "600 K": 0.174}}, "minimum_thermal_conductivity": {"method": "Cahill and Pohl's formula, for comparison, with the speeds of sound from Voigt's averages of VASP's r²SCAN+rVV10 elastic constants. For those a learned potential proposed how the ions follow a strain.", "known_error": "It reads high. For about 35 chalcogenides, the value at 300 K was a median 1.3 times the measured one, and 1.1 to 2.1 for eight in ten. Such cells' Young's moduli average about 14% under the measured ones, so the speeds are probably a little low.", "longitudinal_and_transverse_speeds_km_per_s": [2.89, 1.62], "at_300_k_w_per_m_k": 0.35, "at_high_temperature_w_per_m_k": 0.36}, "thermodynamics": {"method": "Our harmonic sums over the same r²SCAN+rVV10 modes of our DFT code, at constant volume.", "known_error": "They weren't checked against measurements. They leave out anharmonicity, expansion, the glass transition and the configurational entropy.", "heat_capacity_j_per_g_k": {"100 K": 0.188, "150 K": 0.218, "200 K": 0.231, "250 K": 0.238, "300 K": 0.242, "400 K": 0.246, "500 K": 0.248, "600 K": 0.249}, "vibrational_entropy_at_300_k_j_per_k_and_mole_of_atoms": 43.0, "zero_point_energy_mev_per_atom": 23.4}, "vibrations": {"method": "Our sums over the same harmonic r²SCAN+rVV10 modes and Allen–Feldman diffusivities of our DFT code, with the cells pooled. A participation ratio is 1 where all atoms share a mode's energy equally.", "known_error": "They weren't checked against measurements. In four cells of various glasses, VASP's wavenumbers agreed within about 5 cm⁻¹ (root mean square). So small a cell describes the lowest band poorly, and overstates a localised mode's participation ratio.", "columns": ["per cent of the modes", "their mean diffusivity in mm²/s", "per cent of the conductivity at 300 K", "their mean participation ratio at Γ"], "by_wavenumber_per_cm": {"0 to 20": [1.3, 0.744, 8.1, 0.23], "20 to 40": [7.9, 0.334, 21.4, 0.38], "40 to 60": [13.2, 0.237, 25.6, 0.45], "60 to 80": [14.7, 0.179, 21.3, 0.49], "80 to 100": [9.8, 0.119, 9.4, 0.41], "100 to 120": [4.7, 0.075, 2.8, 0.27], "120 to 140": [6.7, 0.066, 3.5, 0.24], "140 to 160": [7.6, 0.045, 2.7, 0.22], "160 to 180": [7.3, 0.035, 1.9, 0.19], "180 to 200": [6.8, 0.024, 1.3, 0.14], "200 to 220": [6.8, 0.017, 0.9, 0.11], "220 to 240": [5.8, 0.013, 0.6, 0.09], "240 to 260": [4.3, 0.011, 0.4, 0.08], "260 to 280": [2.5, 0.006, 0.1, 0.06], "280 to 300": [0.6, 0.001, 0.0, 0.03], "300 to 320": [0.1, 0.0, 0.0, 0.03]}}, "run_times": ["r²SCAN+rVV10 relaxation, perturbation theory and Allen–Feldman sums in our DFT code, 6 runs (100 atoms): 894 to 1,066 s each on 16 vCPUs (AMD EPYC)."]}